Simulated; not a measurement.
{"property": "capture of carriers at a defect's level", "host": "silicon", "formula": "Si", "space_group": "Fd-3m", "defect": "Cl on a site of Si", "symbol": "Cl_Si", "level": "(+1/0)", "series": ["Capture at the levels of Cl_Si in silicon", "Capture at the (+1/0) level of Cl_Si in silicon, alone and with a neighbouring defect", "Capture at the (+1/0) level of defects on a site of Si in silicon", "Capture at the (+1/0) level of Cl on a group-IV site, in several hosts"], "method": "Every value is calculated by DFT, and not measured, in our plane-wave PAW DFT code. Each is under its method's name: the screened hybrid HSE06; DD-r²SCAN, which is r²SCAN with a share of 1/ε∞ = 0.089 of unscreened exact exchange; the middle-range hybrid HISS; or plain r²SCAN, whose gap is too narrow. The cell has 216 sites, on r²SCAN's lattice, with a shifted 2×2×2 k-mesh and smooth cutoffs centred on 390 eV (HSE06 and HISS) and 360 eV (DD-r²SCAN and r²SCAN). Each charge's start came from a search of many sites, shapes and spins in r²SCAN and HSE06. HSE06 relaxed those starts. To find two states that a downhill path joins, one charge's structure is then given the other charge and relaxed. Each method relaxed both states at those spins, and followed each along the line through the minima, with closed shells kept unpolarised. Lower electronic states were searched for at both minima's structures, and not at the other points. The points take a looser SCF tolerance than the default, which moved a test's energy by under 0.2 meV. Where the carrier leaves its orbital on the defect, the difference of the two curves is extended as a straight line. Levels have Kumagai and Oba's correction (Phys. Rev. B 89, 195205), and count from that method's own band edges. Cross-sections follow Alkauskas, Yan and Van de Walle (Phys. Rev. B 90, 075202), on each method's anharmonic curves. All take HSE06's electron–phonon coupling with the bands within 26 meV of the edge, uncorrected for the cell's charge, and a point charge's Sommerfeld factor at HSE06's harmonic mean mass. That analysis is by our own code. There is no spin–orbit coupling, dispersion term, vibrational entropy or narrowing of the gap by vibrations.", "lab_check": {"result": "This kind missed most of the marks that were set before it was compared with measurements. Only its levels passed. The figures are HSE06's, mostly for Si, Ge and GaN, and no gate oxide or silicon nitride was checked.", "levels": "Passed in HSE06 and DD-r²SCAN, and missed in the other two. 55 of 57 were found, and missed by 0.13 eV on average (10% of the gap), and by up to 0.67. DD-r²SCAN's missed by 0.13, HISS's by 0.18 and r²SCAN's by 0.28. Differences within a host missed by 0.14 eV, which is 90% of their mean size, though those over 0.2 eV had the right sign in 93% of pairs. The only three in oxides (Ga₂O₃ and ZnO) were all about 0.4 eV too shallow (34 to 71% of their depth). HSE06's gaps of GaN and AlN are 8% too narrow, and the other hybrids' 5 to 16% too wide. Oxides' gaps may be further off.", "relaxation_energies": "Missed. 20 were too large by 0.17 eV on average (53% of the measured mean), as an offset and not a factor, and the other hybrids' were larger still. In GaN about 0.07 eV of that comes from how the measured ones are defined. Changes within a host were good to 28%, and those over 0.1 eV had the right sign in 96% of pairs. Ten phonon energies were 37% too low, largely as they leave out the ions beyond the cell.", "light": "Missed. All 16 energies were too low, by 0.45 eV on average (17%; DD-r²SCAN's missed by 12% and HISS's by 11%) and by up to 1.3 in ZnO, though changes over 0.2 eV within a host all had the right sign. Ten widths in GaN were within 11% on average, but their order was unreliable.", "cross_sections": "Missed badly. 30 of 44 got a value. The 16 that release under three times their relaxation energy were off by a median factor of 10, and by up to 10⁵. The other 14 were off by a median factor of about 6,000, and by up to 10¹⁰ or more, nearly all too low, as were all 7 at attractive centres.", "barriers": "Missed. The cross-sections' own had a value for only 11, which missed by 0.02 eV on average, or as much as their size. Of the 16 classical barriers on the curves, 8 were under 0.1 eV, and the rest were 0.12 to 2.3 eV. So a high barrier or a small cross-section here doesn't show that the real capture is slow."}, "known_error": "A random sample, of 69 levels of 25 defects, was repeated in HSE06 in a cell about twice as large, at one k-point. In gaps over 2 eV the levels moved by 0.3% of the gap on average, the relaxation energies by 1.5% of their mean and the barriers by 5% of theirs. In narrower gaps those were 1.3%, 7% and 27%, the last mostly in a few cases. Cross-sections typically moved under twofold, but at worst by over 10⁵ (in Ge). By the later, fuller set of those repeats, about one in nine distances between the minima, and one in seven Huang–Rhys factors, moved by 10% or more. Searching 26 crossings in all coordinates changed their barriers by about 20% of their mean, and lowered 5 by over 0.1 eV. In a small cell, VASP's HSE06 repeated 172 sums of the two relaxation energies to 0.3% of their mean in the wider gaps, and to 0.5% in the narrower. In one more it ended in another electronic state, and was 55% higher. A barrier that rests on an extended curve is rough. Searching 47 defects again, with three times the random moves, found a state that was over 0.1 eV lower at 5 of their 154 stable charges (3%), all in oxides.", "definitions": "Q is the mass-weighted distance along the straight line from the higher charge's minimum (x = 0) to the lower's (x = 1). A charge's relaxation energy is its energy at the other's structure above its own minimum. Its phonon energy is from the cell's curvature along Q about that minimum, and its Huang–Rhys factor counts the phonons in its relaxation. A barrier on the curves is the least classical energy at which the two states meet, with the carrier at its band's edge. Tunnelling or a crossing off the line can make a real activation energy far lower, and a repulsive centre's field adds to it. Marcus's is (released − λ)²/4λ, for the mean relaxation energy λ, where the two are within twofold. A capture is inverted if it releases more than the final charge's relaxation energy. Light's energies are vertical ones, between the level and that band's edge. They're given where they lie in the gap and both charges keep the carrier on the defect, and don't show that it glows. A width is at half height, for a Gaussian. It takes one vibration along the line for all those in the cell, and so is narrower than they would give wherever soft and stiff ones both take part. A cross-section is for direct capture by many phonons alone, into one final structure, and is the coefficient over √(3kT/m), with the density-of-states mass. It leaves out capture through excited or hydrogen-like states, other vibrations, Auger capture and light, so a real one can be far larger. The carrier is taken to be in its band, though many oxides trap holes by themselves. A host's atom between the sites, with an empty site beside it, has sometimes just swung aside by about 1 Å, with its bonds whole. A small v is a vacancy.", "notes_with_values_in_HSE06_unless_they_name_another_method": ["Some of these results are doubtful; see the notes after them."], "band_gap_eV": {"HSE06": 1.14, "DD-r²SCAN": 1.15, "HISS": 1.42, "r²SCAN": 0.77}, "level_above_valence_band_eV": {"HSE06": 0.76, "DD-r²SCAN": 0.66, "HISS": 0.92, "r²SCAN": 0.47}, "distance_between_the_minima_u½Å": {"HSE06": 2.9, "DD-r²SCAN": 3.09, "HISS": 3.48, "r²SCAN": 2.66}, "longest_move_of_an_atom_Å": {"HSE06": 0.4, "DD-r²SCAN": 0.43, "HISS": 0.49, "r²SCAN": 0.37}, "states": [{"charge": 1, "net_spin_μB": 0, "structure_in_HSE06": "One Cl lies 0.51 Å from a 4-fold site of Si, with 2 Si at 2.34 Å.", "relaxation_energy_eV": {"HSE06": 0.17, "DD-r²SCAN": 0.18, "HISS": 0.29, "r²SCAN": 0.11}, "phonon_energy_meV": {"HSE06": 18, "DD-r²SCAN": 18, "HISS": 22, "r²SCAN": 15}, "Huang_Rhys_factor": {"HSE06": 9.3, "DD-r²SCAN": 9.9, "HISS": 13.0, "r²SCAN": 7.6}}, {"charge": 0, "net_spin_μB": 1, "structure_in_HSE06": "One Cl lies 0.56 Å from a 4-fold site of Si, with 1 Si at 2.13 Å.", "relaxation_energy_eV": {"HSE06": 0.1, "DD-r²SCAN": 0.15, "HISS": 0.21, "r²SCAN": 0.09}, "phonon_energy_meV": {"HSE06": 18, "DD-r²SCAN": 18, "HISS": 19, "r²SCAN": 18}, "Huang_Rhys_factor": {"HSE06": 5.4, "DD-r²SCAN": 8.0, "HISS": 11.0, "r²SCAN": 4.8}}], "electron_capture": {"reaction": "Cl_Si(+1) + e⁻ → Cl_Si(0)", "centre": "attractive", "energy_released_eV": {"HSE06": 0.38, "DD-r²SCAN": 0.49, "HISS": 0.5, "r²SCAN": 0.3}, "Marcus's_barrier_eV": {"HSE06": 0.12, "DD-r²SCAN": 0.17, "HISS": 0.07, "r²SCAN": 0.11}, "emitted_light_eV": {"HSE06": 0.29, "DD-r²SCAN": 0.35, "HISS": 0.3, "r²SCAN": 0.22}, "its_width_at_0_K_eV": {"DD-r²SCAN": 0.03}, "absorbed_light_that_frees_the_carrier_eV": {"HSE06": 0.55, "DD-r²SCAN": 0.67, "HISS": 0.79, "r²SCAN": 0.42}, "no_cross_section": "No usable electron–phonon coupling was obtained."}, "hole_capture": {"reaction": "Cl_Si(0) + h⁺ → Cl_Si(+1)", "centre": "neutral", "energy_released_eV": {"HSE06": 0.76, "DD-r²SCAN": 0.66, "HISS": 0.92, "r²SCAN": 0.47}, "barrier_rests_on_an_extended_curve_in": "HSE06", "barrier_on_the_curves_eV": {"DD-r²SCAN": "not found, as the level stops moving", "HISS": "not found, as the level stops moving", "r²SCAN": "over 2.5"}, "Marcus's_barrier_eV": {"HSE06": 0.73, "DD-r²SCAN": 0.38, "HISS": 0.46, "r²SCAN": 0.34}, "emitted_light_eV": {"HSE06": 0.59, "DD-r²SCAN": 0.48, "HISS": 0.63, "r²SCAN": 0.36}, "its_width_at_0_K_eV": {"HSE06": 0.08, "DD-r²SCAN": 0.08, "HISS": 0.1, "r²SCAN": 0.07}, "absorbed_light_that_frees_the_carrier_eV": {"HSE06": 0.85, "DD-r²SCAN": 0.8, "HISS": 1.13, "r²SCAN": 0.56}, "no_cross_section": "No usable electron–phonon coupling was obtained."}, "agreement_between_methods": {"the_level_lies": {"in the gap's upper half": "HSE06, DD-r²SCAN, HISS and r²SCAN"}, "the_electron's_capture_is": {"inverted": "HSE06, DD-r²SCAN, HISS and r²SCAN"}, "the_hole's_capture_is": {"inverted": "HSE06, DD-r²SCAN, HISS and r²SCAN"}, "range_of_λ_among_the_hybrids_as_percent_of_its_mean": 63}, "atoms_in_HSE06": {"bonds_and_near_distances_that_change_most_Å_from_+1_to_0": ["Si1–Cl1 2.343 → 2.849", "Si2–Cl1 2.344 → 2.132", "Si1–Si6 2.361 → 2.303", "Si7–Si5 2.382 → 2.347", "Si8–Si6 2.382 → 2.349", "Si5–Si2 2.361 → 2.333"], "columns": "atom | place at x = 0, in Å from the defect's middle | move to x = 1, in Å | moments at x = 0 and 1, in μB", "nearest_atoms": ["Cl1 | 0.00 0.00 0.00 | -0.10 -0.27 -0.27 | 0.00 0.07", "Si1 | 1.07 1.48 1.47 | -0.04 0.10 0.10 | 0.00 -0.37", "Si2 | 1.07 -1.47 -1.48 | -0.02 -0.07 -0.07 | 0.00 0.00", "Si3 | -2.10 1.56 -1.55 | 0.04 0.00 0.04 | 0.41 0.44", "Si4 | -2.10 -1.55 1.55 | 0.04 0.04 0.00 | -0.40 0.44", "Si5 | -0.54 -2.70 -2.70 | 0.02 -0.07 -0.07 | 0.00 0.00", "Si6 | -0.54 2.70 2.70 | -0.01 0.07 0.07 | 0.00 -0.04", "Si7 | 0.86 -4.06 -4.07 | 0.01 -0.05 -0.05 | 0.00 -0.01", "Si8 | 0.86 4.07 4.06 | -0.02 0.04 0.04 | 0.00 -0.04"]}, "curves_in_HSE06": {"columns": "x | Q in u½Å | the cell's energy in eV above its own minimum, of Cl_Si(+1) | of Cl_Si(0). Brackets mark a point that the curve leaves out, as one charge's electrons are changing their state there or before it, and a dash one that wasn't obtained.", "points": ["-1.28 | -3.70 | 2.655 | 2.559", "-1.12 | -3.26 | 1.733 | 1.686", "-0.75 | -2.17 | 0.500 | 0.552", "0.00 | 0.00 | 0.000 | 0.097", "0.25 | 0.73 | 0.018 | 0.079", "0.50 | 1.45 | 0.056 | 0.051", "0.75 | 2.18 | 0.106 | 0.017", "1.00 | 2.90 | 0.170 | 0.000", "1.76 | 5.10 | (0.553) | 0.238", "2.17 | 6.31 | (0.993) | 0.619", "2.71 | 7.86 | (1.861) | 1.413", "3.26 | 9.45 | – | 2.605"]}, "host_crystal": {"primitive_cell_Å": ["0.0000 2.7221 -2.7221", "-2.7221 -2.7221 0.0000", "0.0000 2.7221 2.7221"], "supercell_matrix": [[-3, -6, -3], [-3, 0, 3], [-3, 0, -3]], "nearest_image_Å": 16.3, "means_over_directions_in_HSE06": {"optical_permittivity": 11.22, "static_permittivity": 11.2}, "masses_of_one_band_and_valley_in_HSE06": {"electron": {"density_of_states": 0.32, "harmonic_mean": 0.26}, "hole": {"density_of_states": 0.57, "harmonic_mean": 0.22}}}, "notes_on_the_results": {"notes_with_values_in_HSE06_unless_they_name_another_method": ["In the search for starts Cl_Si(+1) had another spin within 0.1 eV, so its spin is undecided.", "Cl_Si(+1) has opposed moments, and may be a broken-symmetry stand-in for its true spin state.", "Cl_Si(0) has opposed moments, and may be a broken-symmetry stand-in for its true spin state.", "In HSE06, DD-r²SCAN, HISS and r²SCAN the level stops moving along the line before it reaches the conduction band. An excited state, which an extended curve may follow, or other motions could still take it there, so this doesn't show that electrons are captured slowly.", "In DD-r²SCAN and HISS the level stops moving along the line before it reaches the valence band. An excited state, which an extended curve may follow, or other motions could still take it there, so this doesn't show that holes are captured slowly.", "In r²SCAN the bound on the hole's barrier holds only on this straight line. Two parabolas with the mean relaxation energy would cross at under half that height, so a bent path may be far lower."]}, "run_times": ["HSE06 relaxation and search for lower electronic states in our DFT code, 3 runs (216 atoms): 49 to 67 s each on one H200.", "HSE06 in our DFT code: both charges' relaxations, the points of both curves, and the searches for lower electronic states (216 atoms): 542 s on one H200.", "HSE06 relaxation of the perfect supercell, and band edges in the primitive cell, in our DFT code (216 atoms): 16 s on one H200.", "HSE06 electron–phonon couplings with the band edges in our DFT code (216 atoms): 220 s on one H200.", "DD-r²SCAN in our DFT code: both charges' relaxations, the points of both curves, and the searches for lower electronic states (216 atoms): 557 s on one H200.", "DD-r²SCAN relaxation of the perfect supercell, and band edges in the primitive cell, in our DFT code (216 atoms): 19 s on one H200.", "HISS in our DFT code: both charges' relaxations, the points of both curves, and the searches for lower electronic states (216 atoms): 500 s on one H200.", "HISS relaxation of the perfect supercell, and band edges in the primitive cell, in our DFT code (216 atoms): 29 s on one H200.", "r²SCAN in our DFT code: both charges' relaxations, the points of both curves, and the searches for lower electronic states (216 atoms): 3,788 s on 32 vCPUs (AMD EPYC).", "r²SCAN relaxation of the perfect supercell, and band edges in the primitive cell, in our DFT code (216 atoms): 34 s on 32 vCPUs (AMD EPYC)."]}